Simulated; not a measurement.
{"formula": "SrEu2NpO6", "space_group": "C2/m", "property": "magnetic ground state among collinear orders", "method": {"name": "r²SCAN", "program": "dft", "known_error": "On compounds of Ce, Yb and the actinides in our tests, it told rightly whether a magnet has a net moment or is an antiferromagnet in 29 of 41, and gave moments to 30 of 43 that have no magnetic order."}, "notes": ["The moments are spins alone, and a site's is that within a sphere whose radius is about 0.4 of its atom's shortest bond.", "A label such as O1 counts that element's sites, in the structure's order.", "The values with spin–orbit coupling rest on a further run, with no atom moved and the spins started along c. All the others leave it out. A small change in an actinide's spin doesn't show that the coupling matters little.", "r²SCAN can make the volume of a compound of divalent Eu 5% too small.", "A partly filled 5f shell has several states in r²SCAN, and a calculation can end in one that is up to 0.1 eV per atom above the lowest, with another gap and another ranking of the magnetic orders.", "The moments on neptunium are the spins alone, without the orbital moment, which opposes the spin and is usually as large or larger. The real moments on neptunium, and their order, may be quite different, or they may vanish.", "r²SCAN can give a metal moments that are too large, or that the real one lacks, and can choose the wrong order."], "caution": "Some of these results are doubtful; see the notes after them.", "values": {"magnetic_order": "antiferromagnetic", "kind_of_order_is_decided_in_this_method": true, "net_moment_μB_per_formula_unit": 0.0, "site_moments_μB": {"Eu": [6.41, -6.41], "Np": [1.67, -1.67], "O1": [0.09, -0.09]}, "with_spin_orbit": {"sizes_of_spin_moments_μB": {"Eu": 6.39, "Np": 1.52}}, "without_it_on_the_same_k_points": {"sizes_of_spin_moments_μB": {"Eu": 6.41, "Np": 1.67}}, "list_of_orders": [{"order": "the ground state's order (spins opposed in all of the Np–Np pairs at 6.00 Å, 2/3 at 6.06 Å, none at 6.20 Å, all of the Eu–Eu pairs at 3.97 Å and all of the Eu–Np pairs at 3.50 Å)", "energy_meV_per_magnetic_atom": -2.9}, {"order": "parallel spins", "energy_meV_per_magnetic_atom": 0}, {"order": "spins opposed in none of the Np–Np pairs at 6.00 Å, 2/3 at 6.06 Å, all at 6.20 Å, all of the Eu–Eu pairs at 3.97 Å and all of the Eu–Np pairs at 3.50 Å", "energy_meV_per_magnetic_atom": 2.6}]}, "structure": {"cell": {"a": 10.604, "b": 6.045, "c": 6.018, "beta": 123.38}, "sites": [["Sr", "2a", 0, 0, 0], ["Eu", "4i", 0.2486, 0, 0.7075], ["Np", "2d", 0, 0.5, 0.5], ["O", "4i", 0.2861, 0, 0.1384], ["O", "8j", 0.0884, 0.2607, 0.3578]], "relaxed_in": "r²SCAN", "starting_structure": "a calculated one from the Open Quantum Materials Database"}, "ground_state": {"method": "r²SCAN", "program": "dft", "energy_above_hull_meV_per_atom": 85}, "notes_on_the_results": {"notes": ["By their coarse meshes of k-points, the list's energies can be several meV off.", "Np spins are opposed in all of the Np–Np pairs at 6.02 Å and in none at 6.04 Å. Eu spins are opposed in all of the Eu–Eu pairs at 3.93 Å and in none at 4.42 Å.", "This is the lowest state found from 14 collinear starts. The list's distances and energies, per Eu or Np atom, are from rougher runs with fewer k-points, on the structure relaxed from parallel spins. With the two compared states relaxed and with the full k-points, this state lies 10.6 meV per Eu or Np atom below parallel spins. The list leaves out further states, from +2.6 up.", "r²SCAN puts europium's filled 4f states too high, which often closes a gap. In that functional the crystal's electrons nearly fill whole bands, so the real one may well be a semiconductor. r²SCAN puts the filled 5f levels of neptunium too high and the empty ones too low, which can close a gap. Such salts are usually insulators, so the real crystal may well have a gap."]}}